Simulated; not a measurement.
{"property": "segregation of a dopant, solute or vacancy to a planar fault", "host": "Pt", "host_structure": "fcc", "fault": "intrinsic stacking fault on (1 1 1)", "guest": "Hf on a site of Pt", "series": ["Guests on sites of Pt at the intrinsic stacking fault on (1 1 1) in fcc Pt"], "definition": "A segregation energy is that of the cell with the guest at a site, less that with it at the reference, 12.6 Å from the fault's middle. A negative one means that the fault binds the guest.", "method": "r²SCAN, with plane waves and PAW, in a fixed periodic cell of 132 sites, in which the faults lie 25 Å apart and the guest 9.7 Å from its images. The learned potential PET-MAD, which knows no charge, relaxed 15 starts, with the guest or its neighbours pushed off each site. r²SCAN relaxed every atom, from each ideal site, keeping each start's symmetry. The plane waves faded out smoothly about a cutoff of 570 eV, with Gaussian smearing of 0.2 eV, and energies are taken to zero width. It was relaxed on 4×4×1 k-points, and its energy is on 7×7×2. The DFT code's search for lower electronic states ran on each final structure, on the coarser mesh, and included magnetic ones. PBEsol and RPBE repeated the main sites as single points on r²SCAN's structures, at 330 and 330 eV. The structures were scaled by 0.994 for PBEsol and 1.013 for RPBE, which brings the pure host to that functional's own volume. There is no spin–orbit coupling, and no vibration or temperature. Neighbours are listed out to 3.40 Å, or to 1.22 times the nearest one's distance if that is more.", "known_errors": "No segregation energy has been checked directly. The changes that they imply in an intrinsic fault's energy missed their check against four measured alloys of Cu and Ag, with 5 to 10% of solute: all fell, as measured, but the median error was 75% (8 mJ/m²), and the three of Cu fell too far. Wider or longer cells, or denser k-meshes, moved the energies of ten substitutional solutes in nonmagnetic elemental metals by 0.005 eV (5%) on average, and at most by 0.02. Larger cells weren't tried in compounds. A search with three times the starts and no symmetry changed one of 13 cases drawn at random, none of them an interstitial, by over 0.01 eV. That was Ni in TiN, by 0.06, which can leave its site in several directions. A metal's expansion is an estimate, corrected by the finer mesh's stress and a guessed stiffness, and can differ by 0.05 Å from its relaxed structure's.", "segregation_energy_on_the_site_nearest_the_fault's_middle_eV": {"r2SCAN": -0.123, "PBEsol": -0.135, "RPBE": -0.116}, "agreement": "The methods agree on the sign. They span 0.019, or 15% of their mean size.", "lowest_site_near_the_fault": {"height_ang": -3.46, "segregation_energy_eV": {"r2SCAN": -0.13, "PBEsol": -0.127, "RPBE": -0.116}}, "sites": [{"height_ang": -1.17, "segregation_energy_eV": {"r2SCAN": -0.123, "PBEsol": -0.135, "RPBE": -0.116}, "r2SCAN": {"without_the_guest": {"stacking": "hexagonal", "neighbours_ang": "6 Pt at 2.787, 3 Pt at 2.806, 3 Pt at 2.832", "bader_charge_e": -0.01}, "neighbours_ang": "6 Pt at 2.781, 3 Pt at 2.794, 3 Pt at 2.807", "move_off_the_site_ang": 0.05, "bader_charge_e": 2.0, "segregation_on_the_coarser_mesh_eV": -0.095}}, {"height_ang": -3.46, "segregation_energy_eV": {"r2SCAN": -0.13, "PBEsol": -0.127, "RPBE": -0.116}, "r2SCAN": {"without_the_guest": {"stacking": "cubic", "neighbours_ang": "3 Pt at 2.781, 6 Pt at 2.787, 3 Pt at 2.806", "bader_charge_e": 0.01}, "neighbours_ang": "9 Pt at 2.774, 3 Pt at 2.803", "move_off_the_site_ang": 0.07, "bader_charge_e": 2.01, "segregation_on_the_coarser_mesh_eV": -0.131}}, {"height_ang": -5.73, "segregation_energy_eV": {"r2SCAN": -0.037}, "r2SCAN": {"without_the_guest": {"stacking": "cubic", "neighbours_ang": "6 Pt at 2.783, 6 Pt at 2.787", "bader_charge_e": 0.0}, "neighbours_ang": "3 Pt at 2.767, 9 Pt at 2.774", "move_off_the_site_ang": 0.01, "bader_charge_e": 2.0, "segregation_on_the_coarser_mesh_eV": -0.059}}, {"height_ang": -10.28, "segregation_energy_eV": {"r2SCAN": 0.007}, "r2SCAN": {"without_the_guest": {"stacking": "cubic", "neighbours_ang": "12 Pt at 2.787", "bader_charge_e": 0.0}, "neighbours_ang": "12 Pt at 2.774", "move_off_the_site_ang": 0.0, "bader_charge_e": 2.0, "segregation_on_the_coarser_mesh_eV": 0.005}}, {"height_ang": -12.56, "role": "the reference", "stands_at_eV": 0.0, "r2SCAN": {"without_the_guest": {"stacking": "cubic", "neighbours_ang": "12 Pt at 2.787", "bader_charge_e": 0.0}, "neighbours_ang": "12 Pt at 2.775", "move_off_the_site_ang": 0.0, "bader_charge_e": 2.0}}], "change_in_the_fault's_energy_for_each_percent_of_those_sites_mJ_per_m2": {"about": "It's an estimate for dilute guests spread at random, with no segregation. One part sums the energies on the 6 atomic planes of Pt nearest the fault, and is uncertain by about 1.0, from the reference alone. The other is from the fault's own stress, as each per cent changes the lattice by +0.076%, taken as alike along all axes.", "r2SCAN": -10.7, "its_parts": {"from_the_sites": -13.9, "from_the_lattice": 3.1}}, "relaxation_volume_at_the_reference_from_the_cell's_pressure_r2SCAN_ang3": 3.5, "clean_fault_r2SCAN": {"energy_mJ_per_m2": 336, "expansion_along_the_normal_ang": 0.08, "volume_for_each_site_ang3": 15.36}, "perfect_crystal_r2SCAN": {"space_group": "Fm-3m (225)", "unstrained_cell_to_which_the_indices_refer": {"a_ang": 3.942, "b_ang": 3.942, "c_ang": 3.942, "alpha": 90.0, "beta": 90.0, "gamma": 90.0}, "bulk_modulus_at_fixed_shape_and_sites_GPa": 271}, "structures_r2SCAN": {"about": "The atoms are those nearest the guest, in Å from it, with z along the fault's normal.", "cell_ang": [[8.361, -4.827, 0.0], [0.0, 9.655, 0.0], [0.0, 0.0, 25.116]], "at_a_height_of_-1.17_ang": ["Hf 0.000 0.000 0.000", "Pt 1.386 2.410 -0.049", "Pt 2.780 -0.005 -0.049", "Pt -1.394 -2.406 -0.049", "Pt 1.394 -2.406 -0.049", "Pt -2.780 -0.005 -0.049", "Pt -1.386 2.410 -0.049", "Pt 1.418 0.818 2.264", "Pt 0.000 -1.637 2.264", "Pt -1.418 0.818 2.264", "Pt 1.383 0.798 -2.309", "Pt 0.000 -1.596 -2.309", "Pt -1.383 0.798 -2.309", "Pt -2.785 -1.608 2.278", "Pt 2.785 -1.608 2.278", "Pt 0.000 3.216 2.278", "Pt -2.803 -1.618 -2.354", "Pt 2.803 -1.618 -2.354", "Pt 0.000 3.236 -2.354", "Pt 0.000 0.000 4.563", "Pt 4.175 2.410 -0.064", "Pt 0.000 -4.820 -0.064", "Pt -4.175 2.410 -0.064", "Pt 1.397 -4.035 2.271", "Pt -2.796 3.227 2.271", "Pt 2.773 3.213 -2.363", "Pt 4.169 0.795 -2.363", "Pt -1.396 -4.008 -2.363", "Pt 1.396 -4.008 -2.363", "Pt -4.169 0.795 -2.363"], "at_the_reference": ["Hf 0.000 0.000 0.000", "Pt 1.387 2.402 0.000", "Pt 2.774 0.000 0.000", "Pt -1.387 -2.402 0.000", "Pt 1.387 -2.402 0.000", "Pt -2.774 0.000 0.000", "Pt -1.387 2.402 0.000", "Pt 1.388 0.801 -2.266", "Pt -1.388 -0.801 2.266", "Pt 1.388 -0.801 2.266", "Pt 0.000 -1.602 -2.266", "Pt 0.000 1.602 2.266", "Pt -1.388 0.801 -2.266", "Pt 2.802 1.618 2.282", "Pt -2.802 -1.618 -2.282", "Pt 0.000 -3.236 2.282", "Pt 2.802 -1.618 -2.282", "Pt -2.802 1.618 2.282", "Pt 0.000 3.236 -2.282", "Pt -4.172 -0.796 2.278", "Pt 2.775 3.215 -2.278", "Pt -2.775 -3.215 2.278", "Pt 4.172 0.796 -2.278", "Pt -1.397 -4.011 -2.278", "Pt 2.775 -3.215 2.278", "Pt 1.397 -4.011 -2.278", "Pt 4.172 -0.796 2.278", "Pt -4.172 0.796 -2.278", "Pt -1.397 4.011 2.278", "Pt -2.775 3.215 -2.278"]}, "run_times": ["r²SCAN relaxation of the perfect crystal, in the DFT code (1 atoms): 16 s on 8 vCPUs (AMD EPYC).", "r²SCAN relaxation of a fault, with single points of it and of the perfect crystal, in the DFT code (11 atoms): 445 s on 16 vCPUs (AMD EPYC).", "a search of a guest's sites and forms on the learned potential PET-MAD (132 atoms): 59 s on 16 vCPUs (AMD EPYC).", "r²SCAN runs of the wide cell without a guest, in the DFT code, 2 runs (132 atoms): 111 to 540 s each on 16 vCPUs (AMD EPYC, Intel Xeon 6975P-C).", "r²SCAN relaxation and single point of a guest at one site, in the DFT code, 5 runs (132 atoms): 1,829 to 4,120 s each on 16 vCPUs (AMD EPYC 9755, Intel Xeon, Intel Xeon 6975P-C).", "PBEsol search for the perfect crystal's volume, in the DFT code (1 atoms): 5 s on 8 vCPUs (AMD EPYC).", "PBEsol single points on r²SCAN's structures, in the DFT code, 3 runs (132 atoms): 533 to 1,824 s each on 16 vCPUs (AMD EPYC, Intel Xeon, Intel Xeon 6975P-C).", "RPBE search for the perfect crystal's volume, in the DFT code (1 atoms): 5 s on 8 vCPUs (AMD EPYC).", "RPBE single points on r²SCAN's structures, in the DFT code, 3 runs (132 atoms): 510 to 1,621 s each on 16 vCPUs (AMD EPYC, Intel Xeon)."]}